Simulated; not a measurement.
{"formula": "RbNdSi(CN2)4", "space_group": "I-4", "property": "relaxed structure and formation energy", "method": {"name": "r²SCAN", "program": "our DFT code", "known_error": "On compounds of trivalent lanthanides with 4f in the core in our tests, it missed measured volumes by 1.5% and five formation enthalpies by 0.1 eV per atom on average. Its competing phases and elements may have used any of our builds. Put on one zero, their energies agreed within 0.13 meV per atom in nine of ten, but about one magnetic run in fifty ended in another state."}, "notes": ["The hull is built from a list of measured and predicted phases of these elements, in the same method. Most of those were relaxed by a learned potential and then loosely by DFT, which in a few left the potential's cell as it was.", "A label such as N1 counts that element's sites, in the structure's order.", "Our list of phases has no other structure of this formula, so none was compared.", "Nd is calculated as trivalent, with its 4f electrons held in the core, so their moment and levels are left out. Its PAW file is pslibrary's, regenerated with an added f projector that was set by agreement with VASP.", "Holding 4f in the core leaves false steps in formation energy from one lanthanide to the next. The energy above the hull mostly cancels these steps. A frozen 4f shell overstates the lanthanides' contraction. In our r²SCAN tests against measured cells, insulators' volumes were typically 2% too large with Pr or Nd and 1 to 2% too small with Dy to Tm, against 0.5% too large with Y, La or Lu.", "The gap in r²SCAN is usually too narrow, but the 4f levels that are left out, above all Pr's and Tb's, can really lie inside a wide gap, and make the real one narrower still."], "structure": {"cell": {"a": 8.476, "c": 6.755}, "sites": [["Rb", "2a", 0, 0, 0], ["Nd", "2c", 0, 0.5, 0.25], ["Si", "2d", 0, 0.5, 0.75], ["C", "8g", 0.194, 0.2776, 0.6282], ["N", "8g", 0.0954, 0.6222, 0.9127], ["N", "8g", 0.1603, 0.7355, 0.3379]], "relaxed_in": "r²SCAN", "before_relaxation": {"source": "a calculated one from the Open Quantum Materials Database", "space_group": "I-4", "cell": {"a": 8.454, "c": 6.698}, "sites": [["Rb", "2a", 0, 0, 0], ["Nd", "2c", 0, 0.5, 0.25], ["Si", "2d", 0, 0.5, 0.75], ["C", "8g", 0.193, 0.2756, 0.629], ["N", "8g", 0.0961, 0.6222, 0.9144], ["N", "8g", 0.1564, 0.7378, 0.3335]]}}, "values": {"formation_energy_eV_per_atom": -0.606, "energy_above_hull_meV_per_atom": 20, "band_gap_eV": 4.62, "gap_is_direct": false, "least_direct_gap_eV": 4.71, "density_g_per_cm3": 2.86, "volume_Å3_per_atom": 16.18, "magnetic_order_without_4f_moments": "none", "dimensions_of_bonding": 3, "is_polar": false, "nearest_neighbours_Å": {"C–N": 1.18, "Si–N": 1.71, "Nd–N": 2.49, "Rb–C": 3.32}, "neighbours": {"Rb": "4 C at 3.32 Å and 8 N (4 at 3.36 and 4 at 3.48 Å) [4 more N at 3.67 Å]", "Nd": "8 N (4 at 2.49 and 4 at 2.63 Å)", "Si": "4 N at 1.71 Å [SiN₄ tetrahedron, angles 100 to 114°]", "C": "2 N at 1.18 and 1.27 Å (178° apart) and 1 Rb at 3.32 Å", "N1": "1 C at 1.27 Å, 1 Si at 1.71 Å (C–N–Si 123°), 1 Nd at 2.63 Å and 1 Rb at 3.36 Å", "N2": "1 C at 1.18 Å, 1 Nd at 2.49 Å and 1 Rb at 3.48 Å"}, "shortest_distances_of_other_pairs_Å": {"Nd–Si": 3.38}, "lowest_mixture_of_other_formulas": [{"formula": "RbC2N3", "space_group": "P2_1/c", "share_of_atoms": 0.4, "formation_energy_eV_per_atom": -0.251, "structure_is_from": "the Materials Project"}, {"formula": "Nd2(CN2)3", "space_group": "C2/m", "share_of_atoms": 0.367, "formation_energy_eV_per_atom": -0.886, "structure_is_by_analogy": true}, {"formula": "Si3N4", "space_group": "P6_3/m", "share_of_atoms": 0.156, "formation_energy_eV_per_atom": -1.283, "structure_is_from": "the Materials Project"}, {"formula": "N2", "space_group": "Pa-3", "share_of_atoms": 0.044, "formation_energy_eV_per_atom": -0.016, "structure_is_from": "the Materials Project"}, {"formula": "C", "share_of_atoms": 0.033}], "energy_above_that_mixture_meV_per_atom": 20}, "notes_on_the_results": {"notes": ["DFT reaches this structure both by itself and after a learned potential has taken the relaxation's first steps. No distortion of lower symmetry was looked for, except any that an order of spins or orbitals brings, so the crystal may be unstable against one.", "Through its 8 N, Nd shares edges with 2 Si. Through its 4 N, Si shares edges with 2 Nd. That count leaves out Rb and C.", "The formation energy is relative to bcc Rb, double hcp Nd, diamond Si, graphite and N₂ molecules.", "No moments survive from a start with parallel spins.", "The band gap is indirect, from Γ to the zone-boundary point k = (0.5, 0, 0.5). The least direct gap lies at the zone-boundary point k = (0.5, 0, 0.5). Here k is in the reciprocal axes of the conventional cell."]}, "run_times": {"relaxation_and_ground_state": ["The learned potential PET-OMat, first guess at the structure, which DFT may not use (15 atoms): 15 s on 4 vCPUs (AMD EPYC).", "Our DFT code, r²SCAN single point, 3 runs (15 atoms): from 22 s (192 k-points) to 28 s (45 k-points, spin-polarised) on 4 vCPUs (Intel Xeon), summing to 77 s.", "Our DFT code, r²SCAN relaxation, 2 runs (15 atoms): 16 s (3×3×3 k-mesh, 5 steps) and 31 s (45 k-points, 8 steps) on 4 vCPUs (Intel Xeon).", "Our DFT code, r²SCAN single point with band energies, 3 runs (15 atoms, 45 k-points): from 15 s to 21 s (both of those: bands at 17 k-points) on 4 vCPUs (Intel Xeon), summing to 56 s.", "Together these used 13 vCPU-minutes."]}}